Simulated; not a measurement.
{"formula": "BaMgGa2Sn2", "space_group": "P-3m1", "property": "orbital make-up of the electronic states", "method": {"name": "r²SCAN, with Löwdin's projections of the states", "program": "our DFT code", "known_error": "In our tests on 61 crystals, our DFT code and VASP agreed within 0.05 eV on a centre and 1 point on a share nine times in ten, but another choice of orbitals often changes a share by 10 to 60% of itself, and typically moves a centre by 0.1 eV, or by 0.3 for an early metal's d and 0.7 for a metal's p."}, "notes": ["Our DFT code projects the states on free atoms' orbitals, made orthogonal by Löwdin's method, and our own script averages over energy, so counts and shares are approximate.", "A shell's centre is the mean energy of the middle 80% of its filled states, over all its element's atoms, and its marks are the means around their 10% and 90% points. Its count includes its share of the bonds, so a formally empty shell has one too.", "Energies are from the Fermi level, and states are counted down to −17 eV. A shell may have gaps between its marks, so its centre is a mean and needn't be a level. Weight in a distant band can pull a mark far out, and the centre too.", "Densities of states are of both spins, and are converged to about 5%, except beside narrow peaks and in dips. Those at the Fermi level are averaged over about 0.1 eV, so beside a steep edge they take in its tail.", "The rest of the states lies in shells that aren't named, such as most elements' outer s, or in no orbital, as between the atoms. Most metals' empty p shells aren't projected on, so their neighbours' counts and shares take in part of that weight.", "The empty d shell of Ba is projected on for the shares, and not for the counts.", "The d shell of Ba is wide enough to take in part of the neighbours' states, so its weight at the Fermi level can be too high.", "These states are calculated without spin–orbit coupling, which would split Ba 5p and Sn 5p.", "The remaining notes are on the crystal's structure and ground state.", "r²SCAN puts grey tin, the reference for Sn, about 0.1 eV per atom too far below white tin, the metal (against the real difference in Mehl et al., arXiv:2010.07168). So a metal's formation energy can be about 0.1 eV too high for each Sn atom, as our fit to measured intermetallics also finds, with a wide scatter. That changes its energy above the hull only where elemental Sn is a competing phase."], "structure": {"cell": {"a": 4.893, "c": 7.739}, "sites": [["Ba", "1a", 0, 0, 0], ["Mg", "1b", 0, 0, 0.5], ["Ga", "2d", "1/3", "2/3", 0.3547], ["Sn", "2d", "1/3", "2/3", 0.7175]], "relaxed_in": "r²SCAN", "starting_structure": "a calculated one from the Alexandria database"}, "values": {"filled_shells": {"Ba 5p": {"electrons_per_atom": 6.0, "centre_eV": -14.22, "lower_mark_eV": -14.3, "upper_mark_eV": -13.9}, "Ga 4s": {"electrons_per_atom": 1.4, "centre_eV": -6.04, "lower_mark_eV": -9.9, "upper_mark_eV": -1.5}, "Ga 4p": {"electrons_per_atom": 2.3, "centre_eV": -3.66, "lower_mark_eV": -8.7, "upper_mark_eV": -1.1}, "Sn 5s": {"electrons_per_atom": 1.5, "centre_eV": -7.27, "lower_mark_eV": -10.0, "upper_mark_eV": -3.0}, "Sn 5p": {"electrons_per_atom": 3.1, "centre_eV": -2.84, "lower_mark_eV": -7.1, "upper_mark_eV": -0.9}}, "states_at_the_fermi_level_per_eV_per_atom": 0.25, "mean_states_per_eV_per_atom_in_ranges_from_the_fermi_level": {"−1.5 to 0 eV": 0.38, "−0.3 to 0 eV": 0.19, "0 to 0.3 eV": 0.31, "0 to 1.5 eV": 0.42}, "shares_at_the_fermi_level_percent": {"Ga 4p": 29, "Sn 5p": 25, "Ba 5d": 16, "Ga 4s": 12, "Sn 5s": 3, "the rest": 15}, "states_at_the_fermi_level_per_eV_per_atom_of_its_element": {"Ba 5d": 0.24, "Ga 4s": 0.086, "Ga 4p": 0.22, "Sn 5s": 0.024, "Sn 5p": 0.19}}, "ground_state": {"method": "r²SCAN", "program": "our DFT code", "energy_above_hull_meV_per_atom": 71, "magnetic_order": "none"}, "notes_on_the_results": {"notes": ["Within 1.5 eV of the Fermi level the density of states, per eV and atom and averaged over about 0.1 eV, is highest (0.65) at the lower end of that range. Within 1.5 eV of the Fermi level it is lowest (0.17) at −0.25 eV."]}, "run_times": {"this_property": ["Our DFT code, r²SCAN single point with density of states, 2 runs (6 atoms, 405 k-points, 2,304-point k-mesh for the density of states): 12 to 13 s each on 16 vCPUs (AMD EPYC).", "Of these, the runs added for the analysis of the shells (methods run: r²SCAN) used 3.2 vCPU-minutes.", "Of these, the runs added for the analysis of the Fermi level (methods run: r²SCAN) used 3.5 vCPU-minutes.", "A calculation may also rest on runs that weren't added for it."]}}